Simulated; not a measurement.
{"formula": "Mn2FeB2", "space_group": "P4/mbm", "property": "surface energy and work function", "of": {"face": "(1 0 0)", "termination": "half a plane of Fe, with B at 0.64 Å beneath it as cut"}, "method": {"name": "r²SCAN on a slab", "program": "dft", "known_error": "In our r²SCAN tests on four faces of Fe and Ni, work functions were 0.25 to 1.0 eV too low, and Fe's mean surface energy matched measurement; other magnets' are untested."}, "notes": ["The slab was started in the crystal's magnetic order, and no other was tried at the face.", "The surface stress is rough: in our test on one face of a metal, it went from 0.8 to 1.9 N/m with the mesh and the thickness.", "The moments are sizes, for each element's outermost atoms, however deep those lie. Each is within a sphere whose radius is about 0.4 of its atom's shortest bond, so a change in that bond at the face changes the value by that alone.", "The cut leaves half of one plane on each side, and a face that ends in a whole plane can have very different values.", "The slab is bare and stoichiometric. A learned potential (PET-OMat) chose its cut and starting positions, from which r²SCAN relaxed it. A reconstruction may have been missed, and no other thickness was tried.", "The remaining notes are on the crystal's structure and ground state.", "r²SCAN puts the magnetic metals Cr, Fe and Co too low in energy beside many of their compounds, so one that has been made can seem unstable, most of all where that element is among its competing phases.", "r²SCAN can give a metal moments that are too large, or that the real one lacks, and can choose the wrong order."], "values": {"surface_energy_J_per_m2": 2.99, "work_function_eV": 4.32, "tensile_surface_stress_averaged_over_directions_N_per_m": 2.9, "outer_atoms_move_out_from_slab_middle_A": {"Fe": -0.04}, "moment_within_spheres_of_topmost_atoms_μB": {"Fe": 2.75, "Mn": {"least": 2.59, "greatest": 3.09}}, "their_moment_within_spheres_in_the_crystal_μB": {"Fe": 2.15, "Mn": 2.37}}, "structure": {"cell": {"a": 5.484, "c": 2.971}, "sites": [["Mn", "4g", 0.1741, 0.6741, 0], ["Fe", "2b", 0, 0, 0.5], ["B", "4h", 0.383, 0.883, 0.5]], "relaxed_in": "r²SCAN", "starting_structure": "a calculated one from the Alexandria database", "slab": {"atoms": 40, "thickness_A": 11.0, "surface_cell": {"a": 2.97, "b": 10.97, "gamma": 90.0}}}, "ground_state": {"method": "r²SCAN", "program": "dft", "energy_above_hull_meV_per_atom": 37, "magnetic_order": "ferromagnetic"}, "notes_on_the_results": {"notes": ["The cut breaks 24.6 Mn–B (2.20 Å), 24.6 Mn–Fe (2.51 Å), 18.4 Mn–Mn (2.70 to 2.87 Å), 12.3 Fe–B (2.20 Å) and 6.1 B–B (1.81 Å) bonds per nm², for the two new faces together.", "Another cut of this face gives 3.01 J/m², as the mean of its two sides."]}, "run_times": {"this_property": ["The learned potential PET-OMat, first guess at the structure, which DFT may not use (10 atoms): 9 s on 4 vCPUs (AMD EPYC).", "The learned potential PET-OMat, screening and relaxations of candidate slabs, 3 runs (at most 96 atoms): from 53 s (1 face) to 85 s (11 faces) on 16 vCPUs, summing to 3.3 min.", "r²SCAN relaxation in a fixed cell (60 atoms, 35 k-points, spin-polarised, cell with vacuum, 6 steps): 7 s on one H100 GPU.", "r²SCAN single point (60 atoms, 70 k-points, spin-polarised, cell with vacuum): 4.5 min on 16 vCPUs (Intel Xeon).", "r²SCAN single point (10 atoms, 2,310 k-points, spin-polarised): 92 s on 4 vCPUs (Intel Xeon 6975P-C).", "r²SCAN relaxation in a fixed cell, 4 runs (spin-polarised, cell with vacuum): from 49 s (30 atoms, 65 k-points, 6 steps) to 2.6 min (40 atoms, 52 k-points, 4 steps) on 16 vCPUs, summing to 5.8 min.", "r²SCAN single point, 8 runs (spin-polarised): from 24 s (10 atoms, 2,261 k-points) to 4.0 min (60 atoms, 70 k-points, cell with vacuum) on 16 vCPUs, summing to 12 min.", "Together these used 7.0 vCPU-hours and 7 s of an H100.", "These runs were for 5 cuts of its faces together."]}}